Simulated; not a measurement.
{"material": "amorphous SiO₂/largely crystalline HfO₂ with an oxide layer of 50% Gd and 50% Sm, at 3.6×10¹⁴ cations/cm²", "family": "thinner and thicker dipole layers between amorphous silica and largely crystalline hafnia", "design": {"dopant": "Sm", "codopant": "Gd", "share": 50, "cations": 4}, "added_cations_1e14_per_cm2": {"Gd": 1.81, "Sm": 1.81}, "method": "Learned potentials made this structure. NEP89 quenched the two films, and PET-MAD relaxed them, and then, with every mass set to 25 u, melted the middle of the stack at 5000 K, held it at 3200 K for 4.5 ps, cooled it to 1400 K in 9 ps and then to 100 K, and relaxed it. r²SCAN in VASP at 420 eV (PAW, Γ point, dipole correction) then relaxed it for up to 12 steps, towards 0.12 eV/Å. Atoms tagged 0 stayed where the potentials put them, and those tagged 2 moved as one body. A threshold shift is the vacuum step of a blank, which is the same stack with a layer of HfO₂, less this stack's. The learned potential is poor for open 4f shells, so it melted Y in place of Gd, and only the DFT relaxation tells the two apart. There Gd is trivalent, with its 4f electrons held in the core, so their levels are left out of the gap. The learned potential is poor for open 4f shells, so it melted Y in place of Sm, and only the DFT relaxation tells the two apart. There Sm is trivalent, with its 4f electrons held in the core, so their levels are left out of the gap. Our DFT code has no PAW file of Eu, Gd or Yb with 4f in the core, so VASP calculated these cells. The undoped ones are our DFT code's. The blank's layer has as many cations as this one. What HSE06 adds to the blank is taken from a blank with eight. No cell was tested for whether bonds still join the silica to the hafnia.", "check_against_measurements": "At this dose the method failed its check. With La, Al and Y, mean shifts from the blank were 0.165 V off, where predicting no shift gives 0.166, though the three came out in the measured order. From the stack with no layer, which wasn't the check's zero, they were 0.05 V off. The measured values were interpolated or scaled from other doses, and the other elements and quantities are unchecked at this one. Measured with Gd alone, in other stacks: about −0.35 V from a cap of unknown dose, though +0.11 V without the gate's silicon overlayer (Caraveo-Frescas et al., Applied Physics Letters, 2012). No measured shift was compared for Sm.", "limits": "There is no silicon channel, gate metal or fixed charge, and the layer was put at the interface by hand. The potentials have no explicit long-range electrostatics. PET-MAD's energies favour large dipoles more than r²SCAN's do, so it probably exaggerates differences between layers. The slab's free faces can set its gap. The melt's height is fixed by an assumed volume for each oxide, which the added thickness mostly repeats.", "note": "This is one small glass. Its step scatters from glass to glass by 0.6 to 1.2 V, depending on the layer, so only the mean of many is a prediction. A state's shares are of its weight inside VASP's PAW spheres, and another division would give other shares.", "caution": "Some of these results are doubtful; see the notes after them.", "zero_of_the_shifts": "The blank only adds HfO₂ to HfO₂, which should shift nothing, yet its vacuum step lies 0.21 ± 0.05 V from that of the stack with no layer, for an unknown cause. So the zero of these shifts is unsure by about that much, and those from the blank were mostly more negative than the measured ones.", "threshold_shift_of_all_cells_V": {"mean": -0.301, "standard_error": 0.076, "cells": 128, "mean_from_the_stack_with_no_layer": -0.088}, "r2SCAN": {"vacuum_step_hafnia_less_silica_eV": -2.033, "slab_gap_eV": 4.306, "highest_filled_state_shares": {"Si": 0.01, "O": 0.95, "Hf": 0.01, "Sm": 0.02, "Gd": 0.01}, "lowest_empty_state_shares": {"Si": 0.0, "O": 0.14, "Hf": 0.86, "Sm": 0.0, "Gd": 0.0}, "threshold_shift_V": 0.29, "largest_force_left_eV_per_angstrom": 0.196, "dopants": {"Gd": {"effective_coordination_number": 5.6, "oxygen_bond_angstrom": 2.294, "share_of_its_oxygens_on_Si": 0.33, "share_of_its_oxygens_on_Hf": 0.75}, "Sm": {"effective_coordination_number": 4.82, "oxygen_bond_angstrom": 2.274, "share_of_its_oxygens_on_Si": 0.55, "share_of_its_oxygens_on_Hf": 0.64}}, "Si_O_Si_bridges": 42, "oxygens_on_one_Si": 12, "O_O_bonds": 0}, "structure_from_the_learned_potentials": {"cell_angstrom": [10.5, 10.5, 28.0], "elements": "Si O O O O O O Si O Si O O Si O Si Si O O O O O O O Si O Si Si Si O Si O O Si O Si O O O Si Si O O O O O O Si Si O O O O O O Si Si O O O O O Si Si O O O O Si O Si O Si O Hf Hf O Hf Hf Hf O O Hf Hf O O Hf Hf O Hf O O O O O O O Hf O Hf Hf O O O Hf O O O O O O Hf O O Hf O O O Hf O O O Hf O O O Hf O Hf O O O O O O O Hf Hf O Hf Hf O O O O O O Sm Sm O O Gd O O Gd", "tags": "0001010101010001011001101010100111000001011010011110001100101100101111101222212122212212112121222111122122112211111112222221122111212121122121111111111111", "positions_angstrom": [[4.192, 7.309, 6.287], [10.113, 2.678, 6.963], [5.676, 0.878, 5.165], [3.943, 4.947, 12.418], [7.445, 2.252, 6.67], [3.108, 7.422, 12.01], [2.158, 2.069, 6.441], [5.661, 9.849, 11.172], [2.629, 6.923, 6.059], [9.982, 1.864, 11.377], [1.363, 6.406, 8.387], [2.212, 5.417, 10.605], [7.486, 5.762, 8.621], [6.693, 7.176, 8.508], [5.198, 10.013, 5.984], [8.141, 0.346, 9.787], [8.448, 8.192, 6.42], [7.627, 5.099, 10.066], [0.805, 6.809, 13.193], [10.499, 6.681, 6.019], [5.989, 3.708, 5.297], [2.976, 1.108, 13.431], [0.87, 7.678, 10.676], [3.377, 1.341, 7.237], [1.35, 9.313, 12.862], [1.363, 6.176, 6.759], [9.73, 4.553, 15.426], [5.959, 2.256, 6.047], [4.302, 0.214, 11.391], [1.162, 3.162, 7.123], [6.44, 9.789, 7.005], [8.583, 5.646, 12.411], [0.981, 6.218, 9.934], [9.046, 0.504, 11.165], [8.837, 1.728, 7.267], [5.156, 6.067, 5.927], [8.263, 9.516, 8.823], [6.666, 4.734, 7.667], [5.213, 7.354, 9.125], [8.894, 4.843, 11.078], [4.788, 8.552, 5.38], [2.964, 2.432, 11.006], [4.664, 6.175, 10.11], [4.737, 2.256, 7.147], [6.636, 0.371, 10.334], [1.644, 3.34, 8.678], [6.424, 5.077, 6.073], [3.818, 1.564, 12.109], [8.289, 3.997, 14.887], [0.013, 1.675, 12.897], [9.143, 3.234, 11.268], [8.926, 6.031, 7.937], [8.643, 1.626, 8.875], [3.774, 10.405, 6.653], [4.707, 3.963, 13.453], [10.49, 7.401, 14.452], [4.245, 7.67, 7.884], [7.83, 5.786, 5.572], [5.322, 8.622, 10.158], [1.404, 4.589, 6.436], [3.761, 3.496, 14.711], [1.524, 7.876, 12.155], [8.938, 6.659, 6.427], [8.978, 0.225, 6.655], [5.744, 7.145, 17.889], [2.813, 1.052, 8.734], [10.176, 5.363, 10.245], [2.054, 2.13, 9.705], [0.643, 1.633, 10.291], [3.543, 5.998, 11.294], [2.499, 9.627, 17.155], [8.029, 9.513, 7.213], [9.437, 8.549, 14.008], [9.595, 1.52, 22.409], [4.347, 9.354, 21.308], [0.848, 7.914, 22.832], [6.096, 1.518, 22.409], [7.648, 8.225, 17.424], [9.595, 6.77, 22.408], [0.807, 9.457, 19.197], [2.597, 8.237, 21.015], [7.845, 9.356, 21.311], [2.596, 6.766, 22.405], [0.507, 6.441, 18.185], [0.843, 5.474, 22.774], [0.846, 4.103, 21.306], [9.606, 5.05, 18.689], [7.841, 5.476, 22.781], [2.574, 0.717, 18.402], [9.55, 9.14, 17.326], [7.847, 2.668, 22.835], [0.539, 4.123, 14.698], [6.096, 2.989, 21.02], [2.861, 1.569, 16.52], [7.847, 7.918, 22.836], [4.345, 7.915, 22.834], [7.844, 4.106, 21.309], [1.064, 8.012, 15.52], [4.349, 8.525, 17.361], [6.112, 0.516, 18.733], [8.15, 6.443, 18.164], [2.596, 2.986, 21.014], [4.344, 2.665, 22.833], [4.325, 2.999, 16.67], [7.841, 0.227, 22.784], [9.584, 0.267, 20.824], [5.005, 2.564, 12.629], [7.234, 8.007, 15.508], [0.848, 2.665, 22.833], [2.591, 0.262, 20.823], [2.466, 5.338, 18.613], [7.765, 9.586, 19.198], [2.892, 7.209, 17.9], [9.802, 0.053, 13.905], [7.926, 1.42, 17.932], [5.912, 4.8, 14.037], [5.833, 1.695, 15.761], [0.846, 9.353, 21.307], [9.595, 8.241, 21.02], [6.091, 0.266, 20.823], [0.843, 0.224, 22.776], [4.346, 4.104, 21.306], [2.592, 5.512, 20.822], [6.152, 9.744, 17.186], [4.386, 4.646, 19.156], [6.096, 6.767, 22.408], [6.09, 5.515, 20.822], [6.251, 5.296, 18.625], [0.696, 1.38, 18.376], [4.373, 9.705, 19.078], [4.346, 0.224, 22.779], [9.567, 4.014, 16.964], [6.097, 8.24, 21.02], [4.511, 1.75, 18.448], [9.584, 5.516, 20.823], [7.564, 2.497, 16.156], [9.623, 0.236, 18.678], [9.596, 2.991, 21.02], [2.596, 1.517, 22.406], [0.981, 8.239, 17.563], [4.346, 5.473, 22.778], [0.88, 4.19, 19.25], [7.831, 4.165, 19.258], [2.827, 4.255, 17.068], [6.211, 3.939, 17.08], [9.59, 6.22, 15.23], [7.483, 6.14, 14.108], [2.498, 9.769, 14.699], [4.394, 8.942, 15.382], [8.258, 0.837, 14.934], [1.733, 2.426, 14.73], [6.246, 9.496, 12.646], [0.666, 0.44, 15.178], [6.307, 9.965, 14.773]]}, "structure_after_r2SCAN": {"cell_angstrom": [10.5, 10.5, 28.0], "elements": "Si O O O O O O Si O Si O O Si O Si Si O O O O O O O Si O Si Si Si O Si O O Si O Si O O O Si Si O O O O O O Si Si O O O O O O Si Si O O O O O Si Si O O O O Si O Si O Si O Hf Hf O Hf Hf Hf O O Hf Hf O O Hf Hf O Hf O O O O O O O Hf O Hf Hf O O O Hf O O O O O O Hf O O Hf O O O Hf O O O Hf O O O Hf O Hf O O O O O O O Hf Hf O Hf Hf O O O O O O Sm Sm O O Gd O O Gd", "tags": "0001010101010001011001101010100111000001011010011110001100101100101111101222212122212212112121222111122122112211111112222221122111212121122121111111111111", "positions_angstrom": [[4.192, 7.309, 6.287], [10.113, 2.678, 6.963], [5.676, 0.878, 5.165], [3.96, 4.973, 12.482], [7.445, 2.252, 6.67], [3.164, 7.465, 11.94], [2.158, 2.069, 6.441], [5.69, 9.826, 11.139], [2.629, 6.923, 6.059], [9.999, 1.798, 11.348], [1.363, 6.406, 8.387], [2.273, 5.407, 10.603], [7.486, 5.762, 8.621], [6.693, 7.176, 8.508], [5.198, 10.013, 5.984], [8.14, 0.344, 9.773], [8.448, 8.192, 6.42], [7.672, 5.088, 10.062], [0.929, 6.754, 13.078], [10.499, 6.681, 6.019], [5.989, 3.708, 5.297], [3.024, 1.246, 13.402], [0.858, 7.622, 10.624], [3.377, 1.341, 7.237], [1.361, 9.322, 12.759], [1.363, 6.176, 6.759], [9.874, 4.439, 15.14], [5.959, 2.256, 6.047], [4.35, 0.183, 11.49], [1.162, 3.162, 7.123], [6.44, 9.789, 7.005], [8.89, 5.635, 12.287], [1.017, 6.149, 9.912], [9.072, 0.44, 11.123], [8.837, 1.728, 7.267], [5.156, 6.067, 5.927], [8.263, 9.516, 8.823], [6.666, 4.734, 7.667], [5.213, 7.354, 9.125], [8.996, 4.754, 10.975], [4.788, 8.552, 5.38], [3.025, 2.445, 10.947], [4.732, 6.168, 10.141], [4.737, 2.256, 7.147], [6.633, 0.387, 10.324], [1.644, 3.34, 8.678], [6.424, 5.077, 6.073], [3.868, 1.61, 12.062], [8.463, 3.815, 14.64], [0.052, 1.607, 12.846], [9.143, 3.154, 11.221], [8.926, 6.031, 7.937], [8.643, 1.626, 8.875], [3.774, 10.405, 6.653], [4.847, 3.951, 13.39], [10.604, 7.309, 14.338], [4.245, 7.67, 7.884], [7.83, 5.786, 5.572], [5.292, 8.65, 10.108], [1.404, 4.589, 6.436], [4.098, 3.434, 14.751], [1.567, 7.869, 12.059], [8.938, 6.659, 6.427], [8.978, 0.225, 6.655], [6.05, 6.952, 17.723], [2.813, 1.052, 8.734], [10.271, 5.184, 10.095], [2.062, 2.13, 9.692], [0.675, 1.587, 10.274], [3.592, 5.99, 11.306], [2.79, 9.357, 16.997], [8.029, 9.513, 7.213], [9.552, 8.461, 13.895], [9.89, 1.291, 22.15], [4.642, 9.125, 21.049], [1.143, 7.686, 22.574], [6.391, 1.29, 22.151], [7.935, 8.039, 17.299], [9.89, 6.541, 22.149], [1.103, 9.219, 18.985], [2.892, 8.008, 20.757], [8.14, 9.128, 21.052], [2.891, 6.538, 22.146], [0.81, 6.18, 17.941], [1.138, 5.245, 22.516], [1.141, 3.874, 21.048], [9.885, 4.826, 18.434], [8.136, 5.247, 22.523], [2.921, 0.439, 18.257], [9.842, 8.914, 17.159], [8.142, 2.44, 22.576], [0.723, 4.091, 14.441], [6.391, 2.76, 20.761], [3.34, 1.23, 16.391], [8.142, 7.689, 22.577], [4.64, 7.686, 22.575], [8.139, 3.877, 21.051], [1.233, 7.893, 15.362], [4.632, 8.292, 17.162], [6.448, 0.346, 18.505], [8.44, 6.225, 17.968], [2.891, 2.758, 20.756], [4.639, 2.437, 22.575], [4.67, 2.808, 16.672], [8.136, -0.002, 22.525], [9.879, 0.038, 20.566], [5.095, 2.594, 12.498], [7.491, 7.935, 15.415], [1.143, 2.436, 22.574], [2.886, 0.034, 20.564], [2.713, 5.077, 18.361], [8.069, 9.382, 18.984], [3.19, 6.908, 17.601], [10.122, -0.05, 13.821], [8.262, 1.223, 17.774], [6.109, 4.775, 13.834], [6.125, 1.509, 15.783], [1.141, 9.124, 21.048], [9.89, 8.012, 20.761], [6.386, 0.037, 20.565], [1.138, -0.005, 22.518], [4.641, 3.875, 21.048], [2.887, 5.283, 20.564], [6.419, 9.536, 17.047], [4.665, 4.377, 18.815], [6.391, 6.538, 22.15], [6.385, 5.286, 20.563], [6.567, 5.116, 18.402], [1.047, 1.134, 18.166], [4.64, 9.474, 18.875], [4.641, -0.005, 22.52], [9.779, 3.8, 16.685], [6.392, 8.011, 20.762], [4.82, 1.549, 18.399], [9.878, 5.287, 20.564], [7.899, 2.353, 15.98], [9.948, 0.029, 18.436], [9.89, 2.762, 20.761], [2.891, 1.288, 22.148], [1.284, 7.998, 17.364], [4.64, 5.244, 22.519], [1.128, 3.961, 19.025], [8.125, 3.946, 19.023], [2.886, 3.804, 16.918], [6.514, 3.804, 16.873], [9.714, 6.11, 15.093], [7.591, 6.25, 13.834], [2.806, 9.75, 14.558], [4.7, 8.753, 15.239], [8.527, 0.741, 14.834], [1.985, 2.48, 14.973], [6.356, 9.338, 12.541], [0.907, 0.386, 15.15], [6.611, 9.871, 14.666]]}, "notes_on_the_results": {"known_limit": "Where our DFT code holds a lanthanide's 4f shell in the core, it uses pslibrary's PAW files with an added f projector. That projector was set by agreement with VASP, so a repeat in VASP isn't wholly independent. "}, "run_times": ["melt and quench of 2 cells with the learned potential PET-MAD, 64 runs (154 atoms): 2,703 to 4,880 s each on 4 vCPUs (AMD EPYC).", "r²SCAN relaxation in VASP, 128 runs (154 atoms): 825 to 3,685 s each on 16 vCPUs (AMD EPYC, Intel Xeon).", "HSE06 single point in VASP, 4 runs (154 atoms): 1,452 to 1,565 s each on 16 vCPUs (AMD EPYC)."]}